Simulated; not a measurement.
{"formula": "SrV(BO3)2", "space_group": "P-1", "property": "magnetic ordering temperature, exchange couplings and magnons", "method": {"name": "r²SCAN+U (U = 1 eV on V) fit to collinear orders' energies, with a classical Monte Carlo", "program": "The DFT code and UppASD 6.0.2", "known_error": "On oxides and fluorides with a U it was mostly too low, and came within a quarter of the measured ordering temperature for 7 of 9 in our first test but only 1 of 11 in a second, where it gave 0.1 to 2 times the measured one, and it was far too high for a ferromagnetic iodide."}, "notes": ["The couplings are from the energies of collinear orders, with the relaxed crystal held. 20 runs were made, in cells of up to 40 atoms. The k-meshes have 24 to 48 points.", "The magnons are from linear spin-wave theory without anisotropy.", "The Curie–Weiss temperature is much rougher than an ordering temperature, and can have the wrong sign where couplings compete.", "A coupling's neighbours are the number of such pairs that an atom of its first site has, on average.", "With the same couplings, quantum spins S would have mean-field and Curie–Weiss temperatures (S + 1)/S times as large as these classical ones.", "With a U the couplings and magnons may still be too strong. Classical spins order too low, which can hide that in the temperature.", "The remaining notes are on the crystal's structure and ground state.", "r²SCAN+U can choose the wrong magnetic order, or give one to a crystal that really has none.", "A U can give moments to a compound with one d electron that really has none, as it does the metal SrVO₃, and VO₂, whose ions really pair."], "values": {"neel_temperature_K": 5.3, "mean_field_temperature_K": 9.4, "curie_weiss_temperature_K": -1.8, "model_keeps_the_order": true, "magnon_bandwidth_meV": 6.8, "fastest_magnon_speed_km_per_s": 2.5, "slowest_magnon_speed_km_per_s": 0.67, "mean_spins_with_what_they_induce_μB": {"V": 1.0}, "chief_couplings": [{"pair": "V–V", "distance_Å": 4.85, "neighbours": 2, "spins": "parallel", "J_meV": 0.46}, {"pair": "V–V", "distance_Å": 4.85, "neighbours": 2, "spins": "opposed", "J_meV": 0.11}, {"pair": "V–V", "distance_Å": 4.94, "neighbours": 2, "spins": "opposed", "J_meV": -0.8}, {"pair": "V–V", "distance_Å": 6.02, "neighbours": 2, "spins": "parallel", "J_meV": 0.03}, {"pair": "V–V", "distance_Å": 6.15, "neighbours": 2, "spins": "opposed", "J_meV": -0.03}]}, "structure": {"cell": {"a": 4.848, "b": 4.849, "c": 6.019, "alpha": 90, "beta": 112.95, "gamma": 118.79}, "sites": [["Sr", "1a", 0, 0, 0], ["V", "1g", 0, 0.5, 0.5], ["B", "2i", 0.4682, 0.2296, 0.6992], ["O", "2i", 0.218, 0.5242, 0.2837], ["O", "2i", 0.2242, 0.3028, 0.6992], ["O", "2i", 0.408, 0.9274, 0.7133]], "relaxed_in": "r²SCAN+U (U = 1 eV on V)", "starting_structure": "a calculated one from the Alexandria database"}, "ground_state": {"method": "r²SCAN+U", "program": "dft", "energy_above_hull_meV_per_atom": 47, "magnetic_order": "antiferromagnetic"}, "notes_on_the_results": {"notes": ["They are fitted to E = −Σ J e·e over pairs of unit vectors, so a positive J favours parallel spins. There are 7 couplings, out to 7.7 Å, which take in those of longer bonds. Of the couplings, 2 are too small to tell from none, and taken as none. The fit misses the energies by 0.01 meV per spin, where those energies span 2.6 meV per spin.", "All of one atom's couplings add up to: V +2.42 meV. In such a sum each counts as positive where it favours this order. In the model, parallel spins lie 1.4 meV per spin above this order, with the structure held.", "In the model this order is stable against every small turn, so no spiral, canting or other order lies lower."]}, "run_times": {"this_property": ["r²SCAN+U single point, 20 runs (spin-polarised): from 7 s (20 atoms, 48 k-points) to 28 s (40 atoms, 24 k-points) on 16 vCPUs (AMD EPYC), summing to 4.7 min.", "UppASD, classical Heisenberg Monte Carlo temperature scan with the model's ground state and spin waves (2 spins and 10 couplings per cell, supercells of some thousands of spins): 21 s on 16 vCPUs (AMD EPYC).", "Together these used 80 vCPU-minutes."]}}